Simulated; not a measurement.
{"formula": "YbSe", "space_group": "Fm-3m", "property": "the elastic constants, and the bulk, shear and Young's moduli", "method": {"name": "small strains, starting from the crystal as relaxed in rVV10", "program": "VASP 6.6.1", "run_in": "rVV10", "as_run": ["VASP strained the relaxed crystal, in rVV10."], "in_general": "The cell is strained slightly along each independent direction, its atoms are relaxed, and the elastic constants are read from the stresses, in the ground state's own method and magnetic order. The moduli are Hill's means for a dense polycrystal at 0 K. They say how a perfect crystal gives at first, and nothing of when it yields or breaks. Our DFT code, VASP or ABINIT gives the forces and stresses, and our own scripts fit the constants to them. Outside our DFT code they also relax the atoms, and they correct VASP's stress for its cutoff."}, "notes": ["VASP strained the relaxed crystal, in rVV10."], "values": {"bulk_modulus_in_GPa": 54, "shear_modulus_in_GPa": 39, "Young's_modulus_in_GPa": 95}, "structure": {"cell": {"a": 5.873}, "sites": [["Yb", "4a", 0, 0, 0], ["Se", "4b", 0.5, 0.5, 0.5]], "relaxed_in": "rVV10", "starting_structure": "a measured one from the Crystallography Open Database"}, "notes_on_the_results": {"notes": ["Elastic constants in GPa (atoms relaxed under strains of about 2%): C₁₁ = 139, C₁₂ = 11.7, C₄₄ = 28.0.", "A polycrystal, by Hill's mean: bulk modulus 54.2 GPa, shear modulus 39.2 GPa, Young's modulus 94.8 GPa, Poisson's ratio 0.21."]}, "run_times": {"this_calculation": ["The learned potential PET-OMat, finite-difference Hessian to precondition DFT's relaxation, 2 runs (2 atoms): 1 s each on 4 vCPUs (AMD EPYC).", "VASP, rVV10 relaxation in a fixed cell for the elastic constants, 2 runs (2 atoms, 20×20×20 k-mesh, 1 step): 2.8 to 3.0 min each on 16 vCPUs.", "Together these used 92 vCPU-minutes."]}}